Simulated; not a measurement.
{"formula": "GeAt2", "space_group": "R-3m", "property": "effective masses", "method": {"name": "r²SCAN+rVV10 without spin–orbit coupling or phonons, as the bare bands' conductivity masses, averaged over each edge's carriers at 300 K", "program": "The DFT code and BoltzTraP2 26.3.1", "known_error": "Without spin–orbit coupling, masses in compounds of Tl, Pb, Bi, Po or At can be far off, and in our tests on two lead chalcogenides were about four times the measured ones or more."}, "notes": ["A carrier's mass is the harmonic mean over directions.", "The distance to the next band is the least at one k-point, among the states within 0.1 eV of the edge.", "Spin–orbit coupling on its heavy atoms can change the masses markedly.", "Coordinates of k are in the reciprocal axes of the conventional cell.", "The remaining notes are on the crystal's structure and ground state.", "Nearly all the compounds of At from which the hull is built are copies of like elements' compounds, so a missing competing phase is likelier than usual.", "Spin–orbit coupling, left out unless a result names it, is strong in At. In our r²SCAN tests it raised four astatides' formation energies by 0.2 eV per At atom, lowered KAtF₄'s by as much, and narrowed the astatides' gaps by up to 0.9 eV.", "The gap in r²SCAN+rVV10 is typically 20 to 30% too narrow, by our tests.", "With spin–orbit coupling a gap in r²SCAN+rVV10 is usually too narrow, so it needn't be nearer the real one than the gap without."], "values": {"electron_mass_mₑ": 0.21, "electron_masses_by_direction_mₑ": {"in the ab plane": 0.16, "along c": 0.53}, "electron_density_of_states_mass_mₑ": 0.22, "effective_density_of_conduction_states_at_300_K_per_cm3": 2.6e+18, "conduction_bottom_at": "zone-boundary point k = (0, 0, 1.5)", "distance_to_the_next_conduction_band_eV": 0.89, "hole_mass_mₑ": 0.94, "hole_masses_by_direction_mₑ": {"in the ab plane": 1.0, "along c": 0.82}, "hole_density_of_states_mass_mₑ": 2.5, "effective_density_of_valence_states_at_300_K_per_cm3": 9.7e+19, "valence_top_at": "near k = (0.07, 0, 1.48)", "distance_to_the_next_valence_band_eV": 0.71}, "structure": {"cell": {"a": 4.309, "c": 21.278}, "sites": [["Ge", "3a", 0, 0, 0], ["At", "6c", 0, 0, 0.2479]], "relaxed_in": "r²SCAN+rVV10", "starting_structure": "a guess, made by putting other elements into another crystal's structure, with its cell estimated from like compounds, by learned potentials and a fit to DFT's volumes"}, "ground_state": {"method": "r²SCAN+rVV10", "program": "dft", "energy_above_hull_meV_per_atom": 0, "magnetic_order": "none"}, "run_times": {"this_property": ["r²SCAN+rVV10 single point with band energies, 7 runs (3 atoms, 108 k-points): from 9 s (bands at 58 k-points) to 44 s (bands at 320 k-points) on 4 vCPUs (Intel Xeon), summing to 2.8 min.", "BoltzTraP2, band interpolation and Boltzmann transport (3 atoms, 2 bands, 817 irreducible k-points): 42 s on 4 vCPUs (AMD EPYC).", "Together these used 14 vCPU-minutes."]}}